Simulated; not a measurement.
{"series": "interstitial O in a stack of amorphous HfO₂ on amorphous In₃GaZn₂O₈, by its depth at interface 1, amorphous In₃GaZn₂O₈ under amorphous HfO₂", "what_changes": "its depth, and with it the local bonds and strain, and the potential of any built-in field, which in a glass is an accident of this small cell", "about": "These values are gathered from the members' own records, and the series may have further members that aren't given here. A pair of members is compared in the methods that have both. The methods disagree on it if two put it in opposite orders, each by more than any stated margin, and it's otherwise too close to tell if one is within that margin. Signs are counted likewise. A percentage is null where the mean size is within the margin. Agreement between methods doesn't show that they're right.", "quantities": [{"quantity": "the formation energy of charge +2, in eV, with atoms exchanged with their elements and the Fermi level at the valence edge of amorphous In₃GaZn₂O₈", "methods_and_checks": ["Plane-wave PAW DFT, with waves that fade out about a cutoff of 510 eV and end at 561, the one k-point (¼, ¼, ¼) and 0.01 eV of Gaussian smearing. The meta-GGA r²SCAN and the screened hybrid HSE06 each relaxed all the atoms, at a fixed lattice. Each cell is a periodic stack of 200 to 350 atoms or so, and a charge's images are corrected for in a model of layered dielectrics. Each charge has the lowest form that a search found near that site with the charge kept at the defect. Where a level lies outside the stack's gap, one of its charges is only metastable, and may lie several eV over a form that gives its carrier to the bands. A layer's band edges are calculated apart, in the same functional on a k-mesh, and lined up by the potential at its inner atoms. They are the bulk material's, and lack a thin layer's confinement, though a monolayer's are those of the lone sheet. A crystal's have r²SCAN's shift from spin–orbit coupling, which nothing else has, and a glass's lie in the tails of its bands. Against 10 measured levels of dangling bonds at Si and SiC under SiO₂, HSE06 was 0.58 eV off on average (28% of the gap). That failed our check, as it did no better between like cases than predicting no change. On Si its +1/0 levels were on average 0.31 eV too low (28%), and its 0/−1 levels 0.13 eV too high (12%). On SiC those of a C adatom over a second-layer C, which may not be the measured centre, were 2.01 eV too high (62%). Against 46 measured levels of main-group defects in bulk crystals, placed in the middle of such stacks' channels, HSE06 gave a value for 43, and was 0.13 eV off on average (7% of the gap). That missed our marks, but beat predicting no change between like cases. Against 24 measured levels of transition metals placed likewise, HSE06 was 0.18 eV off on average (13% of the gap). That passed our check. Against 9 measured levels in insulators, which are less surely assigned, HSE06 gave a value for 7, and was 0.54 eV off on average (8% of the insulator's calculated gap), mostly too low. That missed our marks, but beat predicting no change between like cases. Against 36 measured valence offsets at insulators, HSE06 was 0.73 eV off on average (36% of their size), mostly too low. That missed our marks, but beat predicting no change between like cases. HSE06's isotropic hyperfine couplings were a median of 22% from 9 measured ones. That missed our marks, but beat predicting no change between like cases."], "members": [{"member": "5.7 Å into the amorphous In₃GaZn₂O₈ from interface 2, amorphous In₃GaZn₂O₈ over amorphous HfO₂ (started beside O65)", "note": "In HSE06 these atoms have left their sites in the clean stack, by up to 2.9 Å: in charge +2, Zn56 and O83. The energies and levels of such a charge include that rearrangement. In charge +2 and −1 the atoms ended in different forms in HSE06 and r²SCAN, so part of their difference is one of structure. In HSE06's charge +2 the added atom has pushed one of the stack's own over 2 Å away. The place given is the added atom's, and the trap may lie several Å from it. In a cell of twice the area, charge +2 relaxed to other bonds, which is part of its change there.", "HSE06": -0.74, "HISS": -1.72, "r²SCAN": 1.34}, {"member": "0.7 Å into the amorphous In₃GaZn₂O₈ from interface 1, amorphous In₃GaZn₂O₈ under amorphous HfO₂ (started beside O114)", "HSE06": -0.28, "HISS": -1.09, "r²SCAN": 1.21}, {"member": "0.4 Å into the amorphous In₃GaZn₂O₈ from interface 1, amorphous In₃GaZn₂O₈ under amorphous HfO₂ (started beside O257)"}, {"member": "0.6 Å into the amorphous HfO₂ from interface 1, amorphous In₃GaZn₂O₈ under amorphous HfO₂ (started beside O109)", "HSE06": 0.07, "HISS": -0.7}, {"member": "5.1 Å into the amorphous HfO₂ from interface 1, amorphous In₃GaZn₂O₈ under amorphous HfO₂ (started beside O136)", "note": "In HSE06's charge −2 the stack has rebonded well beyond the defect, and an atom over 5 Å away has moved by over 1 Å. Its energy and levels include that rearrangement. In HSE06's charge +2, +1, 0, −1 and −2 the added atom has displaced one of the stack's own, which leaves O187 as the interstitial. In a cell of twice the area, charge +1 didn't stay at the defect or gave no result, so it may be bound only by the small cell.", "HSE06": 1.31}, {"member": "5.8 Å into the amorphous HfO₂ from interface 1, amorphous In₃GaZn₂O₈ under amorphous HfO₂ (started beside O140)", "note": "In HSE06 these atoms have left their sites in the clean stack, by up to 2.5 Å: in charge +2, O88; in charge −2, O87. The energies and levels of such a charge include that rearrangement. In HSE06's charge +2 two separate pairs of anions have bonded to each other (O88–O248 and O120–O261). A neutral interstitial makes one such peroxide, and the second takes the two holes. A level that makes it may be the stack's own, and the search reaches it beside only some defects. In HSE06's charge −2 the added atom has displaced one of the stack's own, which leaves O87 as the interstitial. In HSE06's charge +2 the added atom has pushed one of the stack's own over 2 Å away. The place given is the added atom's, and the trap may lie several Å from it. A cell of twice the area moves HSE06's energy of charge +2 by +0.17 eV and −2 by -0.16 eV, so the values aren't converged to better than that.", "HSE06": 0.13, "HISS": -0.59, "r²SCAN": 1.7}]}, {"quantity": "the level +2/+1, in eV over the valence edge of amorphous In₃GaZn₂O₈", "methods_and_checks": ["Plane-wave PAW DFT, with waves that fade out about a cutoff of 510 eV and end at 561, the one k-point (¼, ¼, ¼) and 0.01 eV of Gaussian smearing. The meta-GGA r²SCAN and the screened hybrid HSE06 each relaxed all the atoms, at a fixed lattice. Each cell is a periodic stack of 200 to 350 atoms or so, and a charge's images are corrected for in a model of layered dielectrics. Each charge has the lowest form that a search found near that site with the charge kept at the defect. Where a level lies outside the stack's gap, one of its charges is only metastable, and may lie several eV over a form that gives its carrier to the bands. A layer's band edges are calculated apart, in the same functional on a k-mesh, and lined up by the potential at its inner atoms. They are the bulk material's, and lack a thin layer's confinement, though a monolayer's are those of the lone sheet. A crystal's have r²SCAN's shift from spin–orbit coupling, which nothing else has, and a glass's lie in the tails of its bands. Against 10 measured levels of dangling bonds at Si and SiC under SiO₂, HSE06 was 0.58 eV off on average (28% of the gap). That failed our check, as it did no better between like cases than predicting no change. On Si its +1/0 levels were on average 0.31 eV too low (28%), and its 0/−1 levels 0.13 eV too high (12%). On SiC those of a C adatom over a second-layer C, which may not be the measured centre, were 2.01 eV too high (62%). Against 46 measured levels of main-group defects in bulk crystals, placed in the middle of such stacks' channels, HSE06 gave a value for 43, and was 0.13 eV off on average (7% of the gap). That missed our marks, but beat predicting no change between like cases. Against 24 measured levels of transition metals placed likewise, HSE06 was 0.18 eV off on average (13% of the gap). That passed our check. Against 9 measured levels in insulators, which are less surely assigned, HSE06 gave a value for 7, and was 0.54 eV off on average (8% of the insulator's calculated gap), mostly too low. That missed our marks, but beat predicting no change between like cases. Against 36 measured valence offsets at insulators, HSE06 was 0.73 eV off on average (36% of their size), mostly too low. That missed our marks, but beat predicting no change between like cases. HSE06's isotropic hyperfine couplings were a median of 22% from 9 measured ones. That missed our marks, but beat predicting no change between like cases."], "members": [{"member": "in charge +2, 5.7 Å into the amorphous In₃GaZn₂O₈ from interface 2, amorphous In₃GaZn₂O₈ over amorphous HfO₂; in charge +1, 6.4 Å into the amorphous In₃GaZn₂O₈ from interface 2, amorphous In₃GaZn₂O₈ over amorphous HfO₂ (started beside O65)", "note": "In HSE06 these atoms have left their sites in the clean stack, by up to 2.9 Å: in charge +2, Zn56 and O83. The energies and levels of such a charge include that rearrangement. In charge +2 and −1 the atoms ended in different forms in HSE06 and r²SCAN, so part of their difference is one of structure. In HSE06's charge +2 the added atom has pushed one of the stack's own over 2 Å away. The place given is the added atom's, and the trap may lie several Å from it. In a cell of twice the area, charge +2 relaxed to other bonds, which is part of its change there.", "HSE06": 0.68, "HISS": 1.14, "TASK": -0.37, "r²SCAN": -0.68}, {"member": "in charge +2, 0.7 Å into the amorphous In₃GaZn₂O₈ from interface 1, amorphous In₃GaZn₂O₈ under amorphous HfO₂; in charge +1, 0.7 Å into the amorphous In₃GaZn₂O₈ from interface 1, amorphous In₃GaZn₂O₈ under amorphous HfO₂ (started beside O114)", "note": "In HSE06 these two charges are never the lowest together.", "HSE06": 0.55, "HISS": 0.86, "TASK": -0.06, "r²SCAN": -0.23}, {"member": "in charge +2, 0.4 Å into the amorphous In₃GaZn₂O₈ from interface 1, amorphous In₃GaZn₂O₈ under amorphous HfO₂; in charge +1, 0.6 Å into the amorphous In₃GaZn₂O₈ from interface 1, amorphous In₃GaZn₂O₈ under amorphous HfO₂ (started beside O257)"}, {"member": "in charge +2, 0.6 Å into the amorphous HfO₂ from interface 1, amorphous In₃GaZn₂O₈ under amorphous HfO₂; in charge +1, 0.7 Å into the amorphous HfO₂ from interface 1, amorphous In₃GaZn₂O₈ under amorphous HfO₂ (started beside O109)", "HSE06": -0.47, "HISS": -0.22, "TASK": -1.47}, {"member": "in charge +2, 5.1 Å into the amorphous HfO₂ from interface 1, amorphous In₃GaZn₂O₈ under amorphous HfO₂; in charge +1, 5.1 Å into the amorphous HfO₂ from interface 1, amorphous In₃GaZn₂O₈ under amorphous HfO₂ (started beside O136)", "note": "In HSE06 these two charges are never the lowest together. In HSE06's charge −2 the stack has rebonded well beyond the defect, and an atom over 5 Å away has moved by over 1 Å. Its energy and levels include that rearrangement. In HSE06's charge +2, +1, 0, −1 and −2 the added atom has displaced one of the stack's own, which leaves O187 as the interstitial. In a cell of twice the area, charge +1 didn't stay at the defect or gave no result, so it may be bound only by the small cell.", "HSE06": -0.2, "HISS": 0.27, "TASK": -1.41}, {"member": "in charge +2, 5.8 Å into the amorphous HfO₂ from interface 1, amorphous In₃GaZn₂O₈ under amorphous HfO₂; in charge +1, 5.8 Å into the amorphous HfO₂ from interface 1, amorphous In₃GaZn₂O₈ under amorphous HfO₂ (started beside O140)", "note": "In HSE06 these two charges are never the lowest together. In HSE06 these atoms have left their sites in the clean stack, by up to 2.5 Å: in charge +2, O88; in charge −2, O87. The energies and levels of such a charge include that rearrangement. In HSE06's charge +2 two separate pairs of anions have bonded to each other (O88–O248 and O120–O261). A neutral interstitial makes one such peroxide, and the second takes the two holes. A level that makes it may be the stack's own, and the search reaches it beside only some defects. In HSE06's charge −2 the added atom has displaced one of the stack's own, which leaves O87 as the interstitial. In HSE06's charge +2 the added atom has pushed one of the stack's own over 2 Å away. The place given is the added atom's, and the trap may lie several Å from it. A cell of twice the area moves HSE06's energy of charge +2 by +0.17 eV and −2 by -0.16 eV, so the values aren't converged to better than that.", "HSE06": 2.02, "HISS": 2.47, "TASK": 1.13}]}, {"quantity": "the formation energy of charge +1, in eV, with atoms exchanged with their elements and the Fermi level at the valence edge of amorphous In₃GaZn₂O₈", "methods_and_checks": ["Plane-wave PAW DFT, with waves that fade out about a cutoff of 510 eV and end at 561, the one k-point (¼, ¼, ¼) and 0.01 eV of Gaussian smearing. The meta-GGA r²SCAN and the screened hybrid HSE06 each relaxed all the atoms, at a fixed lattice. Each cell is a periodic stack of 200 to 350 atoms or so, and a charge's images are corrected for in a model of layered dielectrics. Each charge has the lowest form that a search found near that site with the charge kept at the defect. Where a level lies outside the stack's gap, one of its charges is only metastable, and may lie several eV over a form that gives its carrier to the bands. A layer's band edges are calculated apart, in the same functional on a k-mesh, and lined up by the potential at its inner atoms. They are the bulk material's, and lack a thin layer's confinement, though a monolayer's are those of the lone sheet. A crystal's have r²SCAN's shift from spin–orbit coupling, which nothing else has, and a glass's lie in the tails of its bands. Against 10 measured levels of dangling bonds at Si and SiC under SiO₂, HSE06 was 0.58 eV off on average (28% of the gap). That failed our check, as it did no better between like cases than predicting no change. On Si its +1/0 levels were on average 0.31 eV too low (28%), and its 0/−1 levels 0.13 eV too high (12%). On SiC those of a C adatom over a second-layer C, which may not be the measured centre, were 2.01 eV too high (62%). Against 46 measured levels of main-group defects in bulk crystals, placed in the middle of such stacks' channels, HSE06 gave a value for 43, and was 0.13 eV off on average (7% of the gap). That missed our marks, but beat predicting no change between like cases. Against 24 measured levels of transition metals placed likewise, HSE06 was 0.18 eV off on average (13% of the gap). That passed our check. Against 9 measured levels in insulators, which are less surely assigned, HSE06 gave a value for 7, and was 0.54 eV off on average (8% of the insulator's calculated gap), mostly too low. That missed our marks, but beat predicting no change between like cases. Against 36 measured valence offsets at insulators, HSE06 was 0.73 eV off on average (36% of their size), mostly too low. That missed our marks, but beat predicting no change between like cases. HSE06's isotropic hyperfine couplings were a median of 22% from 9 measured ones. That missed our marks, but beat predicting no change between like cases."], "members": [{"member": "6.4 Å into the amorphous In₃GaZn₂O₈ from interface 2, amorphous In₃GaZn₂O₈ over amorphous HfO₂ (started beside O65)", "note": "In HSE06 these atoms have left their sites in the clean stack, by up to 2.9 Å: in charge +2, Zn56 and O83. The energies and levels of such a charge include that rearrangement. In charge +2 and −1 the atoms ended in different forms in HSE06 and r²SCAN, so part of their difference is one of structure. In HSE06's charge +2 the added atom has pushed one of the stack's own over 2 Å away. The place given is the added atom's, and the trap may lie several Å from it. In a cell of twice the area, charge +2 relaxed to other bonds, which is part of its change there.", "HSE06": -0.06, "HISS": -0.58, "r²SCAN": 0.66}, {"member": "0.7 Å into the amorphous In₃GaZn₂O₈ from interface 1, amorphous In₃GaZn₂O₈ under amorphous HfO₂ (started beside O114)", "HSE06": 0.27, "HISS": -0.22, "r²SCAN": 0.98}, {"member": "0.6 Å into the amorphous In₃GaZn₂O₈ from interface 1, amorphous In₃GaZn₂O₈ under amorphous HfO₂ (started beside O257)", "HISS": 0.07}, {"member": "0.7 Å into the amorphous HfO₂ from interface 1, amorphous In₃GaZn₂O₈ under amorphous HfO₂ (started beside O109)", "HSE06": -0.4, "HISS": -0.92, "r²SCAN": 0.35}, {"member": "1.1 Å into the amorphous HfO₂ from interface 1, amorphous In₃GaZn₂O₈ under amorphous HfO₂ (started beside O182)", "HSE06": -0.4, "HISS": -0.92, "r²SCAN": 0.35}, {"member": "5.1 Å into the amorphous HfO₂ from interface 1, amorphous In₃GaZn₂O₈ under amorphous HfO₂ (started beside O136)", "note": "In HSE06's charge −2 the stack has rebonded well beyond the defect, and an atom over 5 Å away has moved by over 1 Å. Its energy and levels include that rearrangement. In HSE06's charge +2, +1, 0, −1 and −2 the added atom has displaced one of the stack's own, which leaves O187 as the interstitial. In a cell of twice the area, charge +1 didn't stay at the defect or gave no result, so it may be bound only by the small cell.", "HSE06": 1.11, "HISS": 0.72}, {"member": "5.8 Å into the amorphous HfO₂ from interface 1, amorphous In₃GaZn₂O₈ under amorphous HfO₂ (started beside O140)", "note": "In HSE06 these atoms have left their sites in the clean stack, by up to 2.5 Å: in charge +2, O88; in charge −2, O87. The energies and levels of such a charge include that rearrangement. In HSE06's charge +2 two separate pairs of anions have bonded to each other (O88–O248 and O120–O261). A neutral interstitial makes one such peroxide, and the second takes the two holes. A level that makes it may be the stack's own, and the search reaches it beside only some defects. In HSE06's charge −2 the added atom has displaced one of the stack's own, which leaves O87 as the interstitial. In HSE06's charge +2 the added atom has pushed one of the stack's own over 2 Å away. The place given is the added atom's, and the trap may lie several Å from it. A cell of twice the area moves HSE06's energy of charge +2 by +0.17 eV and −2 by -0.16 eV, so the values aren't converged to better than that.", "HSE06": 2.15, "HISS": 1.88, "r²SCAN": 2.67}]}, {"quantity": "the level +1/0, in eV over the valence edge of amorphous In₃GaZn₂O₈", "methods_and_checks": ["Plane-wave PAW DFT, with waves that fade out about a cutoff of 510 eV and end at 561, the one k-point (¼, ¼, ¼) and 0.01 eV of Gaussian smearing. The meta-GGA r²SCAN and the screened hybrid HSE06 each relaxed all the atoms, at a fixed lattice. Each cell is a periodic stack of 200 to 350 atoms or so, and a charge's images are corrected for in a model of layered dielectrics. Each charge has the lowest form that a search found near that site with the charge kept at the defect. Where a level lies outside the stack's gap, one of its charges is only metastable, and may lie several eV over a form that gives its carrier to the bands. A layer's band edges are calculated apart, in the same functional on a k-mesh, and lined up by the potential at its inner atoms. They are the bulk material's, and lack a thin layer's confinement, though a monolayer's are those of the lone sheet. A crystal's have r²SCAN's shift from spin–orbit coupling, which nothing else has, and a glass's lie in the tails of its bands. Against 10 measured levels of dangling bonds at Si and SiC under SiO₂, HSE06 was 0.58 eV off on average (28% of the gap). That failed our check, as it did no better between like cases than predicting no change. On Si its +1/0 levels were on average 0.31 eV too low (28%), and its 0/−1 levels 0.13 eV too high (12%). On SiC those of a C adatom over a second-layer C, which may not be the measured centre, were 2.01 eV too high (62%). Against 46 measured levels of main-group defects in bulk crystals, placed in the middle of such stacks' channels, HSE06 gave a value for 43, and was 0.13 eV off on average (7% of the gap). That missed our marks, but beat predicting no change between like cases. Against 24 measured levels of transition metals placed likewise, HSE06 was 0.18 eV off on average (13% of the gap). That passed our check. Against 9 measured levels in insulators, which are less surely assigned, HSE06 gave a value for 7, and was 0.54 eV off on average (8% of the insulator's calculated gap), mostly too low. That missed our marks, but beat predicting no change between like cases. Against 36 measured valence offsets at insulators, HSE06 was 0.73 eV off on average (36% of their size), mostly too low. That missed our marks, but beat predicting no change between like cases. HSE06's isotropic hyperfine couplings were a median of 22% from 9 measured ones. That missed our marks, but beat predicting no change between like cases."], "members": [{"member": "in charge +1, 6.4 Å into the amorphous In₃GaZn₂O₈ from interface 2, amorphous In₃GaZn₂O₈ over amorphous HfO₂; in charge 0, 6.6 Å into the amorphous In₃GaZn₂O₈ from interface 2, amorphous In₃GaZn₂O₈ over amorphous HfO₂ (started beside O65)", "note": "In HSE06 these atoms have left their sites in the clean stack, by up to 2.9 Å: in charge +2, Zn56 and O83. The energies and levels of such a charge include that rearrangement. In charge +2 and −1 the atoms ended in different forms in HSE06 and r²SCAN, so part of their difference is one of structure. In HSE06's charge +2 the added atom has pushed one of the stack's own over 2 Å away. The place given is the added atom's, and the trap may lie several Å from it. In a cell of twice the area, charge +2 relaxed to other bonds, which is part of its change there.", "HSE06": 1.27, "HISS": 1.73, "TASK": 0.35, "r²SCAN": 0.38}, {"member": "in charge +1, 0.7 Å into the amorphous In₃GaZn₂O₈ from interface 1, amorphous In₃GaZn₂O₈ under amorphous HfO₂; in charge 0, 1.8 Å into the amorphous In₃GaZn₂O₈ from interface 1, amorphous In₃GaZn₂O₈ under amorphous HfO₂ (started beside O114)", "note": "In HSE06 these two charges are never the lowest together.", "HSE06": 0.49, "HISS": 0.86, "TASK": -0.33, "r²SCAN": -0.3}, {"member": "in charge +1, 0.6 Å into the amorphous In₃GaZn₂O₈ from interface 1, amorphous In₃GaZn₂O₈ under amorphous HfO₂; in charge 0, 1.8 Å into the amorphous In₃GaZn₂O₈ from interface 1, amorphous In₃GaZn₂O₈ under amorphous HfO₂ (started beside O257)", "HSE06": 0.26, "TASK": -0.55, "r²SCAN": -0.48}, {"member": "in charge +1, 0.7 Å into the amorphous HfO₂ from interface 1, amorphous In₃GaZn₂O₈ under amorphous HfO₂; in charge 0, 1.0 Å into the amorphous HfO₂ from interface 1, amorphous In₃GaZn₂O₈ under amorphous HfO₂ (started beside O109)", "HSE06": 1.11, "HISS": 1.57, "TASK": 0.22, "r²SCAN": 0.2}, {"member": "in charge +1, 1.1 Å into the amorphous HfO₂ from interface 1, amorphous In₃GaZn₂O₈ under amorphous HfO₂; in charge 0, 0.9 Å into the amorphous HfO₂ from interface 1, amorphous In₃GaZn₂O₈ under amorphous HfO₂ (started beside O182)", "HSE06": 1.11, "HISS": 1.57, "TASK": 0.22, "r²SCAN": 0.2}, {"member": "in charge +1, 5.1 Å into the amorphous HfO₂ from interface 1, amorphous In₃GaZn₂O₈ under amorphous HfO₂; in charge 0, 5.1 Å into the amorphous HfO₂ from interface 1, amorphous In₃GaZn₂O₈ under amorphous HfO₂ (started beside O136)", "note": "In HSE06 these two charges are never the lowest together. In HSE06's charge −2 the stack has rebonded well beyond the defect, and an atom over 5 Å away has moved by over 1 Å. Its energy and levels include that rearrangement. In HSE06's charge +2, +1, 0, −1 and −2 the added atom has displaced one of the stack's own, which leaves O187 as the interstitial. In a cell of twice the area, charge +1 didn't stay at the defect or gave no result, so it may be bound only by the small cell.", "HSE06": -0.36, "HISS": -0.07, "TASK": -1.26}, {"member": "in charge +1, 5.8 Å into the amorphous HfO₂ from interface 1, amorphous In₃GaZn₂O₈ under amorphous HfO₂; in charge 0, 5.9 Å into the amorphous HfO₂ from interface 1, amorphous In₃GaZn₂O₈ under amorphous HfO₂ (started beside O140)", "note": "In HSE06 these two charges are never the lowest together. In HSE06 these atoms have left their sites in the clean stack, by up to 2.5 Å: in charge +2, O88; in charge −2, O87. The energies and levels of such a charge include that rearrangement. In HSE06's charge +2 two separate pairs of anions have bonded to each other (O88–O248 and O120–O261). A neutral interstitial makes one such peroxide, and the second takes the two holes. A level that makes it may be the stack's own, and the search reaches it beside only some defects. In HSE06's charge −2 the added atom has displaced one of the stack's own, which leaves O87 as the interstitial. In HSE06's charge +2 the added atom has pushed one of the stack's own over 2 Å away. The place given is the added atom's, and the trap may lie several Å from it. A cell of twice the area moves HSE06's energy of charge +2 by +0.17 eV and −2 by -0.16 eV, so the values aren't converged to better than that.", "HSE06": -1.47, "HISS": -1.27, "TASK": -2.55, "r²SCAN": -2.19}]}, {"quantity": "the formation energy of charge 0, in eV, with atoms exchanged with their elements", "methods_and_checks": ["Plane-wave PAW DFT, with waves that fade out about a cutoff of 510 eV and end at 561, the one k-point (¼, ¼, ¼) and 0.01 eV of Gaussian smearing. The meta-GGA r²SCAN and the screened hybrid HSE06 each relaxed all the atoms, at a fixed lattice. Each cell is a periodic stack of 200 to 350 atoms or so, and a charge's images are corrected for in a model of layered dielectrics. Each charge has the lowest form that a search found near that site with the charge kept at the defect. Where a level lies outside the stack's gap, one of its charges is only metastable, and may lie several eV over a form that gives its carrier to the bands. A layer's band edges are calculated apart, in the same functional on a k-mesh, and lined up by the potential at its inner atoms. They are the bulk material's, and lack a thin layer's confinement, though a monolayer's are those of the lone sheet. A crystal's have r²SCAN's shift from spin–orbit coupling, which nothing else has, and a glass's lie in the tails of its bands. Against 10 measured levels of dangling bonds at Si and SiC under SiO₂, HSE06 was 0.58 eV off on average (28% of the gap). That failed our check, as it did no better between like cases than predicting no change. On Si its +1/0 levels were on average 0.31 eV too low (28%), and its 0/−1 levels 0.13 eV too high (12%). On SiC those of a C adatom over a second-layer C, which may not be the measured centre, were 2.01 eV too high (62%). Against 46 measured levels of main-group defects in bulk crystals, placed in the middle of such stacks' channels, HSE06 gave a value for 43, and was 0.13 eV off on average (7% of the gap). That missed our marks, but beat predicting no change between like cases. Against 24 measured levels of transition metals placed likewise, HSE06 was 0.18 eV off on average (13% of the gap). That passed our check. Against 9 measured levels in insulators, which are less surely assigned, HSE06 gave a value for 7, and was 0.54 eV off on average (8% of the insulator's calculated gap), mostly too low. That missed our marks, but beat predicting no change between like cases. Against 36 measured valence offsets at insulators, HSE06 was 0.73 eV off on average (36% of their size), mostly too low. That missed our marks, but beat predicting no change between like cases. HSE06's isotropic hyperfine couplings were a median of 22% from 9 measured ones. That missed our marks, but beat predicting no change between like cases."], "members": [{"member": "6.6 Å into the amorphous In₃GaZn₂O₈ from interface 2, amorphous In₃GaZn₂O₈ over amorphous HfO₂ (started beside O65)", "note": "In HSE06 these atoms have left their sites in the clean stack, by up to 2.9 Å: in charge +2, Zn56 and O83. The energies and levels of such a charge include that rearrangement. In charge +2 and −1 the atoms ended in different forms in HSE06 and r²SCAN, so part of their difference is one of structure. In HSE06's charge +2 the added atom has pushed one of the stack's own over 2 Å away. The place given is the added atom's, and the trap may lie several Å from it. In a cell of twice the area, charge +2 relaxed to other bonds, which is part of its change there.", "HSE06": 1.21, "HISS": 1.15, "r²SCAN": 1.03}, {"member": "1.8 Å into the amorphous In₃GaZn₂O₈ from interface 1, amorphous In₃GaZn₂O₈ under amorphous HfO₂ (started beside O114)", "HSE06": 0.76, "HISS": 0.64, "r²SCAN": 0.67}, {"member": "1.8 Å into the amorphous In₃GaZn₂O₈ from interface 1, amorphous In₃GaZn₂O₈ under amorphous HfO₂ (started beside O257)", "HSE06": 0.76, "HISS": 0.64, "r²SCAN": 0.67}, {"member": "0.4 Å into the amorphous In₃GaZn₂O₈ from interface 1, amorphous In₃GaZn₂O₈ under amorphous HfO₂ (started beside O191)", "note": "In HSE06's charge −1 and −2 the added atom has displaced one of the stack's own, which leaves O85 as the interstitial. In a cell of twice the area, charge −1 and −2 relaxed to other bonds, which is part of its change there.", "HSE06": 1.01, "HISS": 0.96, "r²SCAN": 0.8}, {"member": "0.9 Å into the amorphous HfO₂ from interface 1, amorphous In₃GaZn₂O₈ under amorphous HfO₂ (started beside O182)", "HSE06": 0.71, "HISS": 0.65, "r²SCAN": 0.55}, {"member": "1.0 Å into the amorphous HfO₂ from interface 1, amorphous In₃GaZn₂O₈ under amorphous HfO₂ (started beside O109)", "HSE06": 0.71, "HISS": 0.65, "r²SCAN": 0.55}, {"member": "5.1 Å into the amorphous HfO₂ from interface 1, amorphous In₃GaZn₂O₈ under amorphous HfO₂ (started beside O136)", "note": "In HSE06's charge −2 the stack has rebonded well beyond the defect, and an atom over 5 Å away has moved by over 1 Å. Its energy and levels include that rearrangement. In HSE06's charge +2, +1, 0, −1 and −2 the added atom has displaced one of the stack's own, which leaves O187 as the interstitial. In a cell of twice the area, charge +1 didn't stay at the defect or gave no result, so it may be bound only by the small cell.", "HSE06": 0.75, "HISS": 0.65, "r²SCAN": 0.61}, {"member": "5.9 Å into the amorphous HfO₂ from interface 1, amorphous In₃GaZn₂O₈ under amorphous HfO₂ (started beside O140)", "note": "In HSE06 these atoms have left their sites in the clean stack, by up to 2.5 Å: in charge +2, O88; in charge −2, O87. The energies and levels of such a charge include that rearrangement. In HSE06's charge +2 two separate pairs of anions have bonded to each other (O88–O248 and O120–O261). A neutral interstitial makes one such peroxide, and the second takes the two holes. A level that makes it may be the stack's own, and the search reaches it beside only some defects. In HSE06's charge −2 the added atom has displaced one of the stack's own, which leaves O87 as the interstitial. In HSE06's charge +2 the added atom has pushed one of the stack's own over 2 Å away. The place given is the added atom's, and the trap may lie several Å from it. A cell of twice the area moves HSE06's energy of charge +2 by +0.17 eV and −2 by -0.16 eV, so the values aren't converged to better than that.", "HSE06": 0.68, "HISS": 0.6, "r²SCAN": 0.48}], "agreement": {"margin": 0.05, "all methods": {"on_each_member's_sign": {"agree": 8, "disagree": 0}, "on_each_pair's_order": {"agree": 13, "disagree": 0, "too_close_to_tell": 15}}, "HISS against HSE06": {"on_each_member's_sign": {"agree": 8, "disagree": 0}, "on_each_pair's_order": {"agree": 13, "disagree": 0, "too_close_to_tell": 15}, "mean_difference": -0.0813, "mean_absolute_difference_as_percent_of_the_mean_size": 9.9, "mean_absolute_difference_in_changes_between_members_as_percent_of_their_mean_size": 17.3}, "r²SCAN against HSE06": {"on_each_member's_sign": {"agree": 8, "disagree": 0}, "on_each_pair's_order": {"agree": 16, "disagree": 0, "too_close_to_tell": 12}, "mean_difference": -0.154, "mean_absolute_difference_as_percent_of_the_mean_size": 18.7, "mean_absolute_difference_in_changes_between_members_as_percent_of_their_mean_size": 28.1}}}, {"quantity": "the level 0/−2, in eV over the valence edge of amorphous In₃GaZn₂O₈", "methods_and_checks": ["Plane-wave PAW DFT, with waves that fade out about a cutoff of 510 eV and end at 561, the one k-point (¼, ¼, ¼) and 0.01 eV of Gaussian smearing. The meta-GGA r²SCAN and the screened hybrid HSE06 each relaxed all the atoms, at a fixed lattice. Each cell is a periodic stack of 200 to 350 atoms or so, and a charge's images are corrected for in a model of layered dielectrics. Each charge has the lowest form that a search found near that site with the charge kept at the defect. Where a level lies outside the stack's gap, one of its charges is only metastable, and may lie several eV over a form that gives its carrier to the bands. A layer's band edges are calculated apart, in the same functional on a k-mesh, and lined up by the potential at its inner atoms. They are the bulk material's, and lack a thin layer's confinement, though a monolayer's are those of the lone sheet. A crystal's have r²SCAN's shift from spin–orbit coupling, which nothing else has, and a glass's lie in the tails of its bands. Against 10 measured levels of dangling bonds at Si and SiC under SiO₂, HSE06 was 0.58 eV off on average (28% of the gap). That failed our check, as it did no better between like cases than predicting no change. On Si its +1/0 levels were on average 0.31 eV too low (28%), and its 0/−1 levels 0.13 eV too high (12%). On SiC those of a C adatom over a second-layer C, which may not be the measured centre, were 2.01 eV too high (62%). Against 46 measured levels of main-group defects in bulk crystals, placed in the middle of such stacks' channels, HSE06 gave a value for 43, and was 0.13 eV off on average (7% of the gap). That missed our marks, but beat predicting no change between like cases. Against 24 measured levels of transition metals placed likewise, HSE06 was 0.18 eV off on average (13% of the gap). That passed our check. Against 9 measured levels in insulators, which are less surely assigned, HSE06 gave a value for 7, and was 0.54 eV off on average (8% of the insulator's calculated gap), mostly too low. That missed our marks, but beat predicting no change between like cases. Against 36 measured valence offsets at insulators, HSE06 was 0.73 eV off on average (36% of their size), mostly too low. That missed our marks, but beat predicting no change between like cases. HSE06's isotropic hyperfine couplings were a median of 22% from 9 measured ones. That missed our marks, but beat predicting no change between like cases."], "members": [{"member": "in charge 0, 6.6 Å into the amorphous In₃GaZn₂O₈ from interface 2, amorphous In₃GaZn₂O₈ over amorphous HfO₂; in charge −2, 7.1 Å into the amorphous In₃GaZn₂O₈ from interface 2, amorphous In₃GaZn₂O₈ over amorphous HfO₂ (started beside O65)", "note": "In HSE06 these atoms have left their sites in the clean stack, by up to 2.9 Å: in charge +2, Zn56 and O83. The energies and levels of such a charge include that rearrangement. In charge +2 and −1 the atoms ended in different forms in HSE06 and r²SCAN, so part of their difference is one of structure. In HSE06's charge +2 the added atom has pushed one of the stack's own over 2 Å away. The place given is the added atom's, and the trap may lie several Å from it. In a cell of twice the area, charge +2 relaxed to other bonds, which is part of its change there.", "HISS": 2.09, "TASK": 0.74, "r²SCAN": 0.7}, {"member": "in charge 0, 1.8 Å into the amorphous In₃GaZn₂O₈ from interface 1, amorphous In₃GaZn₂O₈ under amorphous HfO₂; in charge −2, 0.6 Å into the amorphous In₃GaZn₂O₈ from interface 1, amorphous In₃GaZn₂O₈ under amorphous HfO₂ (started beside O114)", "HSE06": 1.63, "HISS": 2.15, "TASK": 0.42, "r²SCAN": 0.65}, {"member": "in charge 0, 1.8 Å into the amorphous In₃GaZn₂O₈ from interface 1, amorphous In₃GaZn₂O₈ under amorphous HfO₂; in charge −2, 0.3 Å into the amorphous In₃GaZn₂O₈ from interface 1, amorphous In₃GaZn₂O₈ under amorphous HfO₂ (started beside O257)", "HSE06": 1.63, "HISS": 2.16, "r²SCAN": 0.63}, {"member": "in charge 0, 0.4 Å into the amorphous In₃GaZn₂O₈ from interface 1, amorphous In₃GaZn₂O₈ under amorphous HfO₂; in charge −2, 0.7 Å into the amorphous HfO₂ from interface 1, amorphous In₃GaZn₂O₈ under amorphous HfO₂ (started beside O191)", "note": "In HSE06's charge −1 and −2 the added atom has displaced one of the stack's own, which leaves O85 as the interstitial. In a cell of twice the area, charge −1 and −2 relaxed to other bonds, which is part of its change there.", "HSE06": 1.5, "HISS": 2.01, "r²SCAN": 0.56}, {"member": "in charge 0, 0.9 Å into the amorphous HfO₂ from interface 1, amorphous In₃GaZn₂O₈ under amorphous HfO₂; in charge −2, 0.7 Å into the amorphous HfO₂ from interface 1, amorphous In₃GaZn₂O₈ under amorphous HfO₂ (started beside O182)", "HSE06": 1.6, "HISS": 2.11, "TASK": 0.49, "r²SCAN": 0.63}, {"member": "in charge 0, 1.0 Å into the amorphous HfO₂ from interface 1, amorphous In₃GaZn₂O₈ under amorphous HfO₂; in charge −2, 0.7 Å into the amorphous HfO₂ from interface 1, amorphous In₃GaZn₂O₈ under amorphous HfO₂ (started beside O109)", "HSE06": 1.6, "HISS": 2.11, "TASK": 0.49, "r²SCAN": 0.63}, {"member": "in charge 0, 5.1 Å into the amorphous HfO₂ from interface 1, amorphous In₃GaZn₂O₈ under amorphous HfO₂; in charge −2, 5.5 Å into the amorphous HfO₂ from interface 1, amorphous In₃GaZn₂O₈ under amorphous HfO₂ (started beside O136)", "note": "In HSE06's charge −2 the stack has rebonded well beyond the defect, and an atom over 5 Å away has moved by over 1 Å. Its energy and levels include that rearrangement. In HSE06's charge +2, +1, 0, −1 and −2 the added atom has displaced one of the stack's own, which leaves O187 as the interstitial. In a cell of twice the area, charge +1 didn't stay at the defect or gave no result, so it may be bound only by the small cell.", "HSE06": 1.13, "HISS": 1.58, "TASK": 0.24, "r²SCAN": 0.22}, {"member": "in charge 0, 5.9 Å into the amorphous HfO₂ from interface 1, amorphous In₃GaZn₂O₈ under amorphous HfO₂; in charge −2, 4.4 Å into the amorphous HfO₂ from interface 2, amorphous In₃GaZn₂O₈ over amorphous HfO₂ (started beside O140)", "note": "In HSE06 these atoms have left their sites in the clean stack, by up to 2.5 Å: in charge +2, O88; in charge −2, O87. The energies and levels of such a charge include that rearrangement. In HSE06's charge +2 two separate pairs of anions have bonded to each other (O88–O248 and O120–O261). A neutral interstitial makes one such peroxide, and the second takes the two holes. A level that makes it may be the stack's own, and the search reaches it beside only some defects. In HSE06's charge −2 the added atom has displaced one of the stack's own, which leaves O87 as the interstitial. In HSE06's charge +2 the added atom has pushed one of the stack's own over 2 Å away. The place given is the added atom's, and the trap may lie several Å from it. A cell of twice the area moves HSE06's energy of charge +2 by +0.17 eV and −2 by -0.16 eV, so the values aren't converged to better than that.", "HSE06": 1.47, "HISS": 1.95, "TASK": 0.33, "r²SCAN": 0.49}]}, {"quantity": "the level 0/−1, in eV over the valence edge of amorphous In₃GaZn₂O₈", "methods_and_checks": ["Plane-wave PAW DFT, with waves that fade out about a cutoff of 510 eV and end at 561, the one k-point (¼, ¼, ¼) and 0.01 eV of Gaussian smearing. The meta-GGA r²SCAN and the screened hybrid HSE06 each relaxed all the atoms, at a fixed lattice. Each cell is a periodic stack of 200 to 350 atoms or so, and a charge's images are corrected for in a model of layered dielectrics. Each charge has the lowest form that a search found near that site with the charge kept at the defect. Where a level lies outside the stack's gap, one of its charges is only metastable, and may lie several eV over a form that gives its carrier to the bands. A layer's band edges are calculated apart, in the same functional on a k-mesh, and lined up by the potential at its inner atoms. They are the bulk material's, and lack a thin layer's confinement, though a monolayer's are those of the lone sheet. A crystal's have r²SCAN's shift from spin–orbit coupling, which nothing else has, and a glass's lie in the tails of its bands. Against 10 measured levels of dangling bonds at Si and SiC under SiO₂, HSE06 was 0.58 eV off on average (28% of the gap). That failed our check, as it did no better between like cases than predicting no change. On Si its +1/0 levels were on average 0.31 eV too low (28%), and its 0/−1 levels 0.13 eV too high (12%). On SiC those of a C adatom over a second-layer C, which may not be the measured centre, were 2.01 eV too high (62%). Against 46 measured levels of main-group defects in bulk crystals, placed in the middle of such stacks' channels, HSE06 gave a value for 43, and was 0.13 eV off on average (7% of the gap). That missed our marks, but beat predicting no change between like cases. Against 24 measured levels of transition metals placed likewise, HSE06 was 0.18 eV off on average (13% of the gap). That passed our check. Against 9 measured levels in insulators, which are less surely assigned, HSE06 gave a value for 7, and was 0.54 eV off on average (8% of the insulator's calculated gap), mostly too low. That missed our marks, but beat predicting no change between like cases. Against 36 measured valence offsets at insulators, HSE06 was 0.73 eV off on average (36% of their size), mostly too low. That missed our marks, but beat predicting no change between like cases. HSE06's isotropic hyperfine couplings were a median of 22% from 9 measured ones. That missed our marks, but beat predicting no change between like cases."], "members": [{"member": "in charge 0, 6.6 Å into the amorphous In₃GaZn₂O₈ from interface 2, amorphous In₃GaZn₂O₈ over amorphous HfO₂; in charge −1, 6.9 Å into the amorphous In₃GaZn₂O₈ from interface 1, amorphous In₃GaZn₂O₈ under amorphous HfO₂ (started beside O65)", "note": "In HSE06 these two charges are never the lowest together. In HSE06 these atoms have left their sites in the clean stack, by up to 2.9 Å: in charge +2, Zn56 and O83. The energies and levels of such a charge include that rearrangement. In charge +2 and −1 the atoms ended in different forms in HSE06 and r²SCAN, so part of their difference is one of structure. In HSE06's charge +2 the added atom has pushed one of the stack's own over 2 Å away. The place given is the added atom's, and the trap may lie several Å from it. In a cell of twice the area, charge +2 relaxed to other bonds, which is part of its change there.", "HSE06": 1.84, "HISS": 2.41, "TASK": 0.86, "r²SCAN": 0.83}, {"member": "in charge 0, 1.8 Å into the amorphous In₃GaZn₂O₈ from interface 1, amorphous In₃GaZn₂O₈ under amorphous HfO₂; in charge −1, 0.4 Å into the amorphous In₃GaZn₂O₈ from interface 1, amorphous In₃GaZn₂O₈ under amorphous HfO₂ (started beside O114)", "note": "In HSE06 these two charges are never the lowest together.", "HSE06": 2.02, "HISS": 2.56, "TASK": 0.55, "r²SCAN": 0.81}, {"member": "in charge 0, 1.8 Å into the amorphous In₃GaZn₂O₈ from interface 1, amorphous In₃GaZn₂O₈ under amorphous HfO₂; in charge −1, 0.4 Å into the amorphous In₃GaZn₂O₈ from interface 1, amorphous In₃GaZn₂O₈ under amorphous HfO₂ (started beside O257)", "note": "In HSE06 these two charges are never the lowest together.", "HSE06": 2.02, "HISS": 2.56, "TASK": 0.55, "r²SCAN": 0.81}, {"member": "in charge 0, 0.4 Å into the amorphous In₃GaZn₂O₈ from interface 1, amorphous In₃GaZn₂O₈ under amorphous HfO₂; in charge −1, 0.7 Å into the amorphous HfO₂ from interface 1, amorphous In₃GaZn₂O₈ under amorphous HfO₂ (started beside O191)", "note": "In HSE06 these two charges are never the lowest together. In HSE06's charge −1 and −2 the added atom has displaced one of the stack's own, which leaves O85 as the interstitial. In a cell of twice the area, charge −1 and −2 relaxed to other bonds, which is part of its change there.", "HSE06": 2.0, "r²SCAN": 0.82}, {"member": "in charge 0, 0.9 Å into the amorphous HfO₂ from interface 1, amorphous In₃GaZn₂O₈ under amorphous HfO₂; in charge −1, 0.8 Å into the amorphous HfO₂ from interface 1, amorphous In₃GaZn₂O₈ under amorphous HfO₂ (started beside O182)", "note": "In HSE06 these two charges are never the lowest together.", "HSE06": 1.98, "HISS": 2.57, "TASK": 0.66, "r²SCAN": 0.81}, {"member": "in charge 0, 1.0 Å into the amorphous HfO₂ from interface 1, amorphous In₃GaZn₂O₈ under amorphous HfO₂; in charge −1, 0.8 Å into the amorphous HfO₂ from interface 1, amorphous In₃GaZn₂O₈ under amorphous HfO₂ (started beside O109)", "note": "In HSE06 these two charges are never the lowest together.", "HSE06": 1.98, "HISS": 2.57, "TASK": 0.66, "r²SCAN": 0.81}, {"member": "in charge 0, 5.1 Å into the amorphous HfO₂ from interface 1, amorphous In₃GaZn₂O₈ under amorphous HfO₂; in charge −1, 5.5 Å into the amorphous HfO₂ from interface 1, amorphous In₃GaZn₂O₈ under amorphous HfO₂ (started beside O136)", "note": "In HSE06 these two charges are never the lowest together. In HSE06's charge −2 the stack has rebonded well beyond the defect, and an atom over 5 Å away has moved by over 1 Å. Its energy and levels include that rearrangement. In HSE06's charge +2, +1, 0, −1 and −2 the added atom has displaced one of the stack's own, which leaves O187 as the interstitial. In a cell of twice the area, charge +1 didn't stay at the defect or gave no result, so it may be bound only by the small cell.", "HSE06": 1.37, "TASK": 0.41, "r²SCAN": 0.31}, {"member": "in charge 0, 5.9 Å into the amorphous HfO₂ from interface 1, amorphous In₃GaZn₂O₈ under amorphous HfO₂; in charge −1, 5.9 Å into the amorphous HfO₂ from interface 1, amorphous In₃GaZn₂O₈ under amorphous HfO₂ (started beside O140)", "note": "In HSE06 these two charges are never the lowest together. In HSE06 these atoms have left their sites in the clean stack, by up to 2.5 Å: in charge +2, O88; in charge −2, O87. The energies and levels of such a charge include that rearrangement. In HSE06's charge +2 two separate pairs of anions have bonded to each other (O88–O248 and O120–O261). A neutral interstitial makes one such peroxide, and the second takes the two holes. A level that makes it may be the stack's own, and the search reaches it beside only some defects. In HSE06's charge −2 the added atom has displaced one of the stack's own, which leaves O87 as the interstitial. In HSE06's charge +2 the added atom has pushed one of the stack's own over 2 Å away. The place given is the added atom's, and the trap may lie several Å from it. A cell of twice the area moves HSE06's energy of charge +2 by +0.17 eV and −2 by -0.16 eV, so the values aren't converged to better than that.", "HSE06": 1.77, "HISS": 2.31, "TASK": 0.72, "r²SCAN": 0.7}]}, {"quantity": "the formation energy of charge −2, in eV, with atoms exchanged with their elements and the Fermi level at the valence edge of amorphous In₃GaZn₂O₈", "methods_and_checks": ["Plane-wave PAW DFT, with waves that fade out about a cutoff of 510 eV and end at 561, the one k-point (¼, ¼, ¼) and 0.01 eV of Gaussian smearing. The meta-GGA r²SCAN and the screened hybrid HSE06 each relaxed all the atoms, at a fixed lattice. Each cell is a periodic stack of 200 to 350 atoms or so, and a charge's images are corrected for in a model of layered dielectrics. Each charge has the lowest form that a search found near that site with the charge kept at the defect. Where a level lies outside the stack's gap, one of its charges is only metastable, and may lie several eV over a form that gives its carrier to the bands. A layer's band edges are calculated apart, in the same functional on a k-mesh, and lined up by the potential at its inner atoms. They are the bulk material's, and lack a thin layer's confinement, though a monolayer's are those of the lone sheet. A crystal's have r²SCAN's shift from spin–orbit coupling, which nothing else has, and a glass's lie in the tails of its bands. Against 10 measured levels of dangling bonds at Si and SiC under SiO₂, HSE06 was 0.58 eV off on average (28% of the gap). That failed our check, as it did no better between like cases than predicting no change. On Si its +1/0 levels were on average 0.31 eV too low (28%), and its 0/−1 levels 0.13 eV too high (12%). On SiC those of a C adatom over a second-layer C, which may not be the measured centre, were 2.01 eV too high (62%). Against 46 measured levels of main-group defects in bulk crystals, placed in the middle of such stacks' channels, HSE06 gave a value for 43, and was 0.13 eV off on average (7% of the gap). That missed our marks, but beat predicting no change between like cases. Against 24 measured levels of transition metals placed likewise, HSE06 was 0.18 eV off on average (13% of the gap). That passed our check. Against 9 measured levels in insulators, which are less surely assigned, HSE06 gave a value for 7, and was 0.54 eV off on average (8% of the insulator's calculated gap), mostly too low. That missed our marks, but beat predicting no change between like cases. Against 36 measured valence offsets at insulators, HSE06 was 0.73 eV off on average (36% of their size), mostly too low. That missed our marks, but beat predicting no change between like cases. HSE06's isotropic hyperfine couplings were a median of 22% from 9 measured ones. That missed our marks, but beat predicting no change between like cases."], "members": [{"member": "7.1 Å into the amorphous In₃GaZn₂O₈ from interface 2, amorphous In₃GaZn₂O₈ over amorphous HfO₂ (started beside O65)", "note": "In HSE06 these atoms have left their sites in the clean stack, by up to 2.9 Å: in charge +2, Zn56 and O83. The energies and levels of such a charge include that rearrangement. In charge +2 and −1 the atoms ended in different forms in HSE06 and r²SCAN, so part of their difference is one of structure. In HSE06's charge +2 the added atom has pushed one of the stack's own over 2 Å away. The place given is the added atom's, and the trap may lie several Å from it. In a cell of twice the area, charge +2 relaxed to other bonds, which is part of its change there.", "HSE06": 4.45, "HISS": 5.34, "r²SCAN": 2.43}, {"member": "0.6 Å into the amorphous In₃GaZn₂O₈ from interface 1, amorphous In₃GaZn₂O₈ under amorphous HfO₂ (started beside O114)", "HSE06": 4.02, "HISS": 4.94, "r²SCAN": 1.97}, {"member": "0.3 Å into the amorphous In₃GaZn₂O₈ from interface 1, amorphous In₃GaZn₂O₈ under amorphous HfO₂ (started beside O257)", "HSE06": 4.01, "HISS": 4.96, "r²SCAN": 1.93}, {"member": "0.7 Å into the amorphous HfO₂ from interface 1, amorphous In₃GaZn₂O₈ under amorphous HfO₂ (started beside O191)", "note": "In HSE06's charge −1 and −2 the added atom has displaced one of the stack's own, which leaves O85 as the interstitial. In a cell of twice the area, charge −1 and −2 relaxed to other bonds, which is part of its change there.", "HSE06": 4.02, "HISS": 4.97, "r²SCAN": 1.91}, {"member": "0.7 Å into the amorphous HfO₂ from interface 1, amorphous In₃GaZn₂O₈ under amorphous HfO₂ (started beside O109)", "HSE06": 3.9, "HISS": 4.87, "r²SCAN": 1.81}, {"member": "0.7 Å into the amorphous HfO₂ from interface 1, amorphous In₃GaZn₂O₈ under amorphous HfO₂ (started beside O182)", "HSE06": 3.9, "HISS": 4.87, "r²SCAN": 1.81}, {"member": "5.5 Å into the amorphous HfO₂ from interface 1, amorphous In₃GaZn₂O₈ under amorphous HfO₂ (started beside O136)", "note": "In HSE06's charge −2 the stack has rebonded well beyond the defect, and an atom over 5 Å away has moved by over 1 Å. Its energy and levels include that rearrangement. In HSE06's charge +2, +1, 0, −1 and −2 the added atom has displaced one of the stack's own, which leaves O187 as the interstitial. In a cell of twice the area, charge +1 didn't stay at the defect or gave no result, so it may be bound only by the small cell.", "HISS": 3.81, "r²SCAN": 1.04}, {"member": "4.4 Å into the amorphous HfO₂ from interface 2, amorphous In₃GaZn₂O₈ over amorphous HfO₂ (started beside O140)", "note": "In HSE06 these atoms have left their sites in the clean stack, by up to 2.5 Å: in charge +2, O88; in charge −2, O87. The energies and levels of such a charge include that rearrangement. In HSE06's charge +2 two separate pairs of anions have bonded to each other (O88–O248 and O120–O261). A neutral interstitial makes one such peroxide, and the second takes the two holes. A level that makes it may be the stack's own, and the search reaches it beside only some defects. In HSE06's charge −2 the added atom has displaced one of the stack's own, which leaves O87 as the interstitial. In HSE06's charge +2 the added atom has pushed one of the stack's own over 2 Å away. The place given is the added atom's, and the trap may lie several Å from it. A cell of twice the area moves HSE06's energy of charge +2 by +0.17 eV and −2 by -0.16 eV, so the values aren't converged to better than that.", "HSE06": 3.61, "HISS": 4.5, "r²SCAN": 1.46}]}, {"quantity": "the level −1/−2, in eV over the valence edge of amorphous In₃GaZn₂O₈", "methods_and_checks": ["Plane-wave PAW DFT, with waves that fade out about a cutoff of 510 eV and end at 561, the one k-point (¼, ¼, ¼) and 0.01 eV of Gaussian smearing. The meta-GGA r²SCAN and the screened hybrid HSE06 each relaxed all the atoms, at a fixed lattice. Each cell is a periodic stack of 200 to 350 atoms or so, and a charge's images are corrected for in a model of layered dielectrics. Each charge has the lowest form that a search found near that site with the charge kept at the defect. Where a level lies outside the stack's gap, one of its charges is only metastable, and may lie several eV over a form that gives its carrier to the bands. A layer's band edges are calculated apart, in the same functional on a k-mesh, and lined up by the potential at its inner atoms. They are the bulk material's, and lack a thin layer's confinement, though a monolayer's are those of the lone sheet. A crystal's have r²SCAN's shift from spin–orbit coupling, which nothing else has, and a glass's lie in the tails of its bands. Against 10 measured levels of dangling bonds at Si and SiC under SiO₂, HSE06 was 0.58 eV off on average (28% of the gap). That failed our check, as it did no better between like cases than predicting no change. On Si its +1/0 levels were on average 0.31 eV too low (28%), and its 0/−1 levels 0.13 eV too high (12%). On SiC those of a C adatom over a second-layer C, which may not be the measured centre, were 2.01 eV too high (62%). Against 46 measured levels of main-group defects in bulk crystals, placed in the middle of such stacks' channels, HSE06 gave a value for 43, and was 0.13 eV off on average (7% of the gap). That missed our marks, but beat predicting no change between like cases. Against 24 measured levels of transition metals placed likewise, HSE06 was 0.18 eV off on average (13% of the gap). That passed our check. Against 9 measured levels in insulators, which are less surely assigned, HSE06 gave a value for 7, and was 0.54 eV off on average (8% of the insulator's calculated gap), mostly too low. That missed our marks, but beat predicting no change between like cases. Against 36 measured valence offsets at insulators, HSE06 was 0.73 eV off on average (36% of their size), mostly too low. That missed our marks, but beat predicting no change between like cases. HSE06's isotropic hyperfine couplings were a median of 22% from 9 measured ones. That missed our marks, but beat predicting no change between like cases."], "members": [{"member": "in charge −1, 6.9 Å into the amorphous In₃GaZn₂O₈ from interface 1, amorphous In₃GaZn₂O₈ under amorphous HfO₂; in charge −2, 7.1 Å into the amorphous In₃GaZn₂O₈ from interface 2, amorphous In₃GaZn₂O₈ over amorphous HfO₂ (started beside O65)", "note": "In HSE06 these two charges are never the lowest together. In HSE06 these atoms have left their sites in the clean stack, by up to 2.9 Å: in charge +2, Zn56 and O83. The energies and levels of such a charge include that rearrangement. In charge +2 and −1 the atoms ended in different forms in HSE06 and r²SCAN, so part of their difference is one of structure. In HSE06's charge +2 the added atom has pushed one of the stack's own over 2 Å away. The place given is the added atom's, and the trap may lie several Å from it. In a cell of twice the area, charge +2 relaxed to other bonds, which is part of its change there.", "HSE06": 1.4, "HISS": 1.77, "TASK": 0.62, "r²SCAN": 0.56}, {"member": "in charge −1, 0.4 Å into the amorphous In₃GaZn₂O₈ from interface 1, amorphous In₃GaZn₂O₈ under amorphous HfO₂; in charge −2, 0.6 Å into the amorphous In₃GaZn₂O₈ from interface 1, amorphous In₃GaZn₂O₈ under amorphous HfO₂ (started beside O114)", "note": "In HSE06 these two charges are never the lowest together.", "HSE06": 1.24, "HISS": 1.74, "TASK": 0.3, "r²SCAN": 0.48}, {"member": "in charge −1, 0.4 Å into the amorphous In₃GaZn₂O₈ from interface 1, amorphous In₃GaZn₂O₈ under amorphous HfO₂; in charge −2, 0.3 Å into the amorphous In₃GaZn₂O₈ from interface 1, amorphous In₃GaZn₂O₈ under amorphous HfO₂ (started beside O257)", "note": "In HSE06 these two charges are never the lowest together.", "HSE06": 1.23, "HISS": 1.77, "TASK": 0.36, "r²SCAN": 0.44}, {"member": "in charge −1, 0.7 Å into the amorphous HfO₂ from interface 1, amorphous In₃GaZn₂O₈ under amorphous HfO₂; in charge −2, 0.7 Å into the amorphous HfO₂ from interface 1, amorphous In₃GaZn₂O₈ under amorphous HfO₂ (started beside O191)", "note": "In HSE06 these two charges are never the lowest together. In HSE06's charge −1 and −2 the added atom has displaced one of the stack's own, which leaves O85 as the interstitial. In a cell of twice the area, charge −1 and −2 relaxed to other bonds, which is part of its change there.", "HSE06": 1.01, "HISS": 1.48, "TASK": 0.13, "r²SCAN": 0.29}, {"member": "in charge −1, 0.8 Å into the amorphous HfO₂ from interface 1, amorphous In₃GaZn₂O₈ under amorphous HfO₂; in charge −2, 0.7 Å into the amorphous HfO₂ from interface 1, amorphous In₃GaZn₂O₈ under amorphous HfO₂ (started beside O182)", "note": "In HSE06 these two charges are never the lowest together.", "HSE06": 1.21, "HISS": 1.65, "TASK": 0.32}, {"member": "in charge −1, 0.8 Å into the amorphous HfO₂ from interface 1, amorphous In₃GaZn₂O₈ under amorphous HfO₂; in charge −2, 0.7 Å into the amorphous HfO₂ from interface 1, amorphous In₃GaZn₂O₈ under amorphous HfO₂ (started beside O109)", "note": "In HSE06 these two charges are never the lowest together.", "HSE06": 1.21, "TASK": 0.32}, {"member": "in charge −1, 5.5 Å into the amorphous HfO₂ from interface 1, amorphous In₃GaZn₂O₈ under amorphous HfO₂; in charge −2, 5.5 Å into the amorphous HfO₂ from interface 1, amorphous In₃GaZn₂O₈ under amorphous HfO₂ (started beside O136)", "note": "In HSE06 these two charges are never the lowest together. In HSE06's charge −2 the stack has rebonded well beyond the defect, and an atom over 5 Å away has moved by over 1 Å. Its energy and levels include that rearrangement. In HSE06's charge +2, +1, 0, −1 and −2 the added atom has displaced one of the stack's own, which leaves O187 as the interstitial. In a cell of twice the area, charge +1 didn't stay at the defect or gave no result, so it may be bound only by the small cell.", "HSE06": 0.9, "TASK": 0.06, "r²SCAN": 0.13}, {"member": "in charge −1, 5.9 Å into the amorphous HfO₂ from interface 1, amorphous In₃GaZn₂O₈ under amorphous HfO₂; in charge −2, 4.4 Å into the amorphous HfO₂ from interface 2, amorphous In₃GaZn₂O₈ over amorphous HfO₂ (started beside O140)", "note": "In HSE06 these two charges are never the lowest together. In HSE06 these atoms have left their sites in the clean stack, by up to 2.5 Å: in charge +2, O88; in charge −2, O87. The energies and levels of such a charge include that rearrangement. In HSE06's charge +2 two separate pairs of anions have bonded to each other (O88–O248 and O120–O261). A neutral interstitial makes one such peroxide, and the second takes the two holes. A level that makes it may be the stack's own, and the search reaches it beside only some defects. In HSE06's charge −2 the added atom has displaced one of the stack's own, which leaves O87 as the interstitial. In HSE06's charge +2 the added atom has pushed one of the stack's own over 2 Å away. The place given is the added atom's, and the trap may lie several Å from it. A cell of twice the area moves HSE06's energy of charge +2 by +0.17 eV and −2 by -0.16 eV, so the values aren't converged to better than that.", "HSE06": 1.17, "HISS": 1.59, "TASK": -0.06, "r²SCAN": 0.29}]}, {"quantity": "the formation energy of charge −1, in eV, with atoms exchanged with their elements and the Fermi level at the valence edge of amorphous In₃GaZn₂O₈", "methods_and_checks": ["Plane-wave PAW DFT, with waves that fade out about a cutoff of 510 eV and end at 561, the one k-point (¼, ¼, ¼) and 0.01 eV of Gaussian smearing. The meta-GGA r²SCAN and the screened hybrid HSE06 each relaxed all the atoms, at a fixed lattice. Each cell is a periodic stack of 200 to 350 atoms or so, and a charge's images are corrected for in a model of layered dielectrics. Each charge has the lowest form that a search found near that site with the charge kept at the defect. Where a level lies outside the stack's gap, one of its charges is only metastable, and may lie several eV over a form that gives its carrier to the bands. A layer's band edges are calculated apart, in the same functional on a k-mesh, and lined up by the potential at its inner atoms. They are the bulk material's, and lack a thin layer's confinement, though a monolayer's are those of the lone sheet. A crystal's have r²SCAN's shift from spin–orbit coupling, which nothing else has, and a glass's lie in the tails of its bands. Against 10 measured levels of dangling bonds at Si and SiC under SiO₂, HSE06 was 0.58 eV off on average (28% of the gap). That failed our check, as it did no better between like cases than predicting no change. On Si its +1/0 levels were on average 0.31 eV too low (28%), and its 0/−1 levels 0.13 eV too high (12%). On SiC those of a C adatom over a second-layer C, which may not be the measured centre, were 2.01 eV too high (62%). Against 46 measured levels of main-group defects in bulk crystals, placed in the middle of such stacks' channels, HSE06 gave a value for 43, and was 0.13 eV off on average (7% of the gap). That missed our marks, but beat predicting no change between like cases. Against 24 measured levels of transition metals placed likewise, HSE06 was 0.18 eV off on average (13% of the gap). That passed our check. Against 9 measured levels in insulators, which are less surely assigned, HSE06 gave a value for 7, and was 0.54 eV off on average (8% of the insulator's calculated gap), mostly too low. That missed our marks, but beat predicting no change between like cases. Against 36 measured valence offsets at insulators, HSE06 was 0.73 eV off on average (36% of their size), mostly too low. That missed our marks, but beat predicting no change between like cases. HSE06's isotropic hyperfine couplings were a median of 22% from 9 measured ones. That missed our marks, but beat predicting no change between like cases."], "members": [{"member": "6.9 Å into the amorphous In₃GaZn₂O₈ from interface 1, amorphous In₃GaZn₂O₈ under amorphous HfO₂ (started beside O65)", "note": "In HSE06 these atoms have left their sites in the clean stack, by up to 2.9 Å: in charge +2, Zn56 and O83. The energies and levels of such a charge include that rearrangement. In charge +2 and −1 the atoms ended in different forms in HSE06 and r²SCAN, so part of their difference is one of structure. In HSE06's charge +2 the added atom has pushed one of the stack's own over 2 Å away. The place given is the added atom's, and the trap may lie several Å from it. In a cell of twice the area, charge +2 relaxed to other bonds, which is part of its change there.", "HSE06": 3.05, "HISS": 3.57, "r²SCAN": 1.86}, {"member": "0.4 Å into the amorphous In₃GaZn₂O₈ from interface 1, amorphous In₃GaZn₂O₈ under amorphous HfO₂ (started beside O114)", "HSE06": 2.78, "HISS": 3.2, "r²SCAN": 1.49}, {"member": "0.4 Å into the amorphous In₃GaZn₂O₈ from interface 1, amorphous In₃GaZn₂O₈ under amorphous HfO₂ (started beside O257)", "HSE06": 2.78, "HISS": 3.2, "r²SCAN": 1.49}, {"member": "0.7 Å into the amorphous HfO₂ from interface 1, amorphous In₃GaZn₂O₈ under amorphous HfO₂ (started beside O191)", "note": "In HSE06's charge −1 and −2 the added atom has displaced one of the stack's own, which leaves O85 as the interstitial. In a cell of twice the area, charge −1 and −2 relaxed to other bonds, which is part of its change there."}, {"member": "0.8 Å into the amorphous HfO₂ from interface 1, amorphous In₃GaZn₂O₈ under amorphous HfO₂ (started beside O182)", "HSE06": 2.69, "HISS": 3.22, "r²SCAN": 1.36}, {"member": "0.8 Å into the amorphous HfO₂ from interface 1, amorphous In₃GaZn₂O₈ under amorphous HfO₂ (started beside O109)", "HSE06": 2.69, "HISS": 3.22, "r²SCAN": 1.36}, {"member": "5.5 Å into the amorphous HfO₂ from interface 1, amorphous In₃GaZn₂O₈ under amorphous HfO₂ (started beside O136)", "note": "In HSE06's charge −2 the stack has rebonded well beyond the defect, and an atom over 5 Å away has moved by over 1 Å. Its energy and levels include that rearrangement. In HSE06's charge +2, +1, 0, −1 and −2 the added atom has displaced one of the stack's own, which leaves O187 as the interstitial. In a cell of twice the area, charge +1 didn't stay at the defect or gave no result, so it may be bound only by the small cell.", "HSE06": 2.11, "r²SCAN": 0.92}, {"member": "5.9 Å into the amorphous HfO₂ from interface 1, amorphous In₃GaZn₂O₈ under amorphous HfO₂ (started beside O140)", "note": "In HSE06 these atoms have left their sites in the clean stack, by up to 2.5 Å: in charge +2, O88; in charge −2, O87. The energies and levels of such a charge include that rearrangement. In HSE06's charge +2 two separate pairs of anions have bonded to each other (O88–O248 and O120–O261). A neutral interstitial makes one such peroxide, and the second takes the two holes. A level that makes it may be the stack's own, and the search reaches it beside only some defects. In HSE06's charge −2 the added atom has displaced one of the stack's own, which leaves O87 as the interstitial. In HSE06's charge +2 the added atom has pushed one of the stack's own over 2 Å away. The place given is the added atom's, and the trap may lie several Å from it. A cell of twice the area moves HSE06's energy of charge +2 by +0.17 eV and −2 by -0.16 eV, so the values aren't converged to better than that.", "HSE06": 2.44, "HISS": 2.91, "r²SCAN": 1.17}]}, {"quantity": "the level +2/0, in eV over the valence edge of amorphous In₃GaZn₂O₈", "methods_and_checks": ["Plane-wave PAW DFT, with waves that fade out about a cutoff of 510 eV and end at 561, the one k-point (¼, ¼, ¼) and 0.01 eV of Gaussian smearing. The meta-GGA r²SCAN and the screened hybrid HSE06 each relaxed all the atoms, at a fixed lattice. Each cell is a periodic stack of 200 to 350 atoms or so, and a charge's images are corrected for in a model of layered dielectrics. Each charge has the lowest form that a search found near that site with the charge kept at the defect. Where a level lies outside the stack's gap, one of its charges is only metastable, and may lie several eV over a form that gives its carrier to the bands. A layer's band edges are calculated apart, in the same functional on a k-mesh, and lined up by the potential at its inner atoms. They are the bulk material's, and lack a thin layer's confinement, though a monolayer's are those of the lone sheet. A crystal's have r²SCAN's shift from spin–orbit coupling, which nothing else has, and a glass's lie in the tails of its bands. Against 10 measured levels of dangling bonds at Si and SiC under SiO₂, HSE06 was 0.58 eV off on average (28% of the gap). That failed our check, as it did no better between like cases than predicting no change. On Si its +1/0 levels were on average 0.31 eV too low (28%), and its 0/−1 levels 0.13 eV too high (12%). On SiC those of a C adatom over a second-layer C, which may not be the measured centre, were 2.01 eV too high (62%). Against 46 measured levels of main-group defects in bulk crystals, placed in the middle of such stacks' channels, HSE06 gave a value for 43, and was 0.13 eV off on average (7% of the gap). That missed our marks, but beat predicting no change between like cases. Against 24 measured levels of transition metals placed likewise, HSE06 was 0.18 eV off on average (13% of the gap). That passed our check. Against 9 measured levels in insulators, which are less surely assigned, HSE06 gave a value for 7, and was 0.54 eV off on average (8% of the insulator's calculated gap), mostly too low. That missed our marks, but beat predicting no change between like cases. Against 36 measured valence offsets at insulators, HSE06 was 0.73 eV off on average (36% of their size), mostly too low. That missed our marks, but beat predicting no change between like cases. HSE06's isotropic hyperfine couplings were a median of 22% from 9 measured ones. That missed our marks, but beat predicting no change between like cases."], "members": [{"member": "in charge +2, 0.7 Å into the amorphous In₃GaZn₂O₈ from interface 1, amorphous In₃GaZn₂O₈ under amorphous HfO₂; in charge 0, 1.8 Å into the amorphous In₃GaZn₂O₈ from interface 1, amorphous In₃GaZn₂O₈ under amorphous HfO₂ (started beside O114)", "HSE06": 0.52, "HISS": 0.86, "TASK": -0.2, "r²SCAN": -0.27}, {"member": "in charge +2, 5.1 Å into the amorphous HfO₂ from interface 1, amorphous In₃GaZn₂O₈ under amorphous HfO₂; in charge 0, 5.1 Å into the amorphous HfO₂ from interface 1, amorphous In₃GaZn₂O₈ under amorphous HfO₂ (started beside O136)", "note": "In HSE06's charge −2 the stack has rebonded well beyond the defect, and an atom over 5 Å away has moved by over 1 Å. Its energy and levels include that rearrangement. In HSE06's charge +2, +1, 0, −1 and −2 the added atom has displaced one of the stack's own, which leaves O187 as the interstitial. In a cell of twice the area, charge +1 didn't stay at the defect or gave no result, so it may be bound only by the small cell.", "HSE06": -0.28, "HISS": 0.1, "TASK": -1.33}, {"member": "in charge +2, 5.8 Å into the amorphous HfO₂ from interface 1, amorphous In₃GaZn₂O₈ under amorphous HfO₂; in charge 0, 5.9 Å into the amorphous HfO₂ from interface 1, amorphous In₃GaZn₂O₈ under amorphous HfO₂ (started beside O140)", "note": "In HSE06 these atoms have left their sites in the clean stack, by up to 2.5 Å: in charge +2, O88; in charge −2, O87. The energies and levels of such a charge include that rearrangement. In HSE06's charge +2 two separate pairs of anions have bonded to each other (O88–O248 and O120–O261). A neutral interstitial makes one such peroxide, and the second takes the two holes. A level that makes it may be the stack's own, and the search reaches it beside only some defects. In HSE06's charge −2 the added atom has displaced one of the stack's own, which leaves O87 as the interstitial. In HSE06's charge +2 the added atom has pushed one of the stack's own over 2 Å away. The place given is the added atom's, and the trap may lie several Å from it. A cell of twice the area moves HSE06's energy of charge +2 by +0.17 eV and −2 by -0.16 eV, so the values aren't converged to better than that.", "HSE06": 0.27, "HISS": 0.6, "TASK": -0.71, "r²SCAN": -0.61}], "agreement": {"margin": 0.05, "HISS against HSE06": {"on_each_member's_sign": {"agree": 2, "disagree": 1}, "on_each_pair's_order": {"agree": 3, "disagree": 0}, "mean_difference": 0.35, "mean_absolute_difference_as_percent_of_the_mean_size": 98.1, "mean_absolute_difference_in_changes_between_members_as_percent_of_their_mean_size": 6.3}, "TASK against HSE06": {"on_each_member's_sign": {"agree": 1, "disagree": 2}, "on_each_pair's_order": {"agree": 3, "disagree": 0}, "mean_difference": -0.917, "mean_absolute_difference_as_percent_of_the_mean_size": 257.0, "mean_absolute_difference_in_changes_between_members_as_percent_of_their_mean_size": 41.3}, "r²SCAN against HSE06": {"on_each_member's_sign": {"agree": 0, "disagree": 2}, "on_each_pair's_order": {"agree": 1, "disagree": 0}, "mean_difference": -0.835, "mean_absolute_difference_as_percent_of_the_mean_size": 211.4, "mean_absolute_difference_in_changes_between_members_as_percent_of_their_mean_size": 36.0}}}]}